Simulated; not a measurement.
{"formula": "Cu3VSeS3", "space_group": "R3m", "property": "large polarons", "method": {"name": "r²SCAN, by Fröhlich's model and Feynman's solution of it, from the band masses, the Born charges and the vibrations at Γ", "program": "dft", "known_error": "In our tests on six simple semiconductors and halides, the electrons' coupling lay within 20% of the value that follows from measurements in five (listed by Devreese, arXiv:cond-mat/0004497) and was half of it in CuCl (whose measured phonon we took from memory), and holes, edges of d or f bands and compounds of Pb, Bi or Po weren't tested."}, "notes": ["Spin–orbit coupling is left out. Where an edge is made of the levels of Se, other than s levels, it can change that carrier's mass severalfold, and the other values change with the mass.", "Masses are in electron masses, at the polar phonons' energy from each band edge, and α is the Fröhlich coupling. The model leaves out short-range forces, which can trap a carrier whatever its α.", "Here k is in the reciprocal vectors of the cell that is given.", "The remaining notes are on the crystal's structure and ground state.", "r²SCAN puts Cu's and Ag's filled d levels too high, so such a compound's gap is typically 0.6 to 1.1 eV too narrow, and can close."], "caution": "Some of these results are doubtful; see the notes after them.", "values": {"electron_frohlich_coupling": 0.178, "electron_polaron_binding_meV": 7.3, "electron_polaron_mass_m_e": 1.9, "hole_frohlich_coupling": 0.116, "hole_polaron_binding_meV": 4.8, "hole_polaron_mass_m_e": 0.81, "mean_longitudinal_polar_phonon_meV": 41}, "structure": {"cell": {"a": 7.747, "c": 9.223}, "sites": [["Cu", "9b", 0.1639, 0.8361, 0], ["V", "3a", 0, 0, 0.169], ["Se", "3a", 0, 0, 0.4227], ["S", "9b", 0.1788, 0.8212, 0.7544]], "relaxed_in": "r²SCAN", "starting_structure": "a guess, made by putting other elements into another crystal's structure, and relaxing or resizing it with learned potentials"}, "ground_state": {"method": "r²SCAN", "program": "dft", "energy_above_hull_meV_per_atom": 0, "magnetic_order": "none"}, "notes_on_the_results": {"notes": ["ε∞ is 7.07 and ε₀ is 7.44, and 1/ε∞ − 1/ε₀, as a mean over directions, is 0.00694. The longitudinal polar modes that screen most lie between 22 and 56 meV.", "Electrons, at the zone-boundary point k = (0.5, 0, 0.5): the conductivity mass is 1.8, and α uses ⟨√m⟩² = 1.9. Summed over the polar modes, α is 0.18, and with a mean phonon of 41 meV the length √(ħ/2mω) is 7.0 Å. The polaron is bound by 7.3 meV, and its mass is 1.9.", "Holes, at the zone-boundary point k = (0, 1, 0.5): the conductivity mass is 0.79, and α uses ⟨√m⟩² = 0.80, over 2 bands. Summed over the polar modes, α is 0.12, and with a mean phonon of 41 meV the length √(ħ/2mω) is 10.7 Å. The polaron is bound by 4.8 meV, and its mass is 0.81. By direction and band, the masses run from about 0.52 to 1.7 or more, so one mass stands for them only roughly.", "With so narrow a calculated gap, ε∞ and a light band's mass can be far off, and the polarons' values with them."]}, "run_times": {"this_property": ["r²SCAN DFPT Γ-point phonons, permittivity and Born charges with their ground state (8 atoms, 128 k-points, further k-points of its own for the field's response): 34 s on 16 vCPUs (AMD EPYC).", "r²SCAN single point with band energies, 2 runs (8 atoms, 54 k-points): 17 s (bands at 56 k-points) and 24 s (bands at 98 k-points) on 4 vCPUs (AMD EPYC).", "Together these used 12 vCPU-minutes."]}}